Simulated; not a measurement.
{"formula": "K3Na5Cl8", "space_group": "R-3m", "property": "spin–orbit splittings at the band edges", "method": {"name": "r²SCAN with spin–orbit coupling", "program": "dft", "known_error": "In our tests on 11 semiconductors with no atom heavier than tellurium, r²SCAN's split-off energies were typically 5% under the measured ones (in Carrier and Wei, arXiv:cond-mat/0403409), while its gaps are usually too narrow, and its spin splittings have had only one test against measurement (Sakano et al., arXiv:1205.3005)."}, "notes": ["The bands, and so the gap, were made self-consistent with spin–orbit coupling, with no atom moved.", "The crystal has an inversion, which with time reversal keeps every level twofold, so no band's spins are split.", "The remaining notes are on the crystal's structure and ground state.", "The gap of a halide in r²SCAN+rVV10 is typically 25 to 35% too narrow, by our tests."], "caution": "Some of these results are doubtful; see the notes after them.", "structure": {"cell": {"a": 8.215, "c": 20.339}, "sites": [["K", "9d", 0.5, 0, 0.5], ["Na", "3a", 0, 0, 0], ["Na", "3b", 0, 0, 0.5], ["Na", "9e", 0.5, 0, 0], ["Cl", "6c", 0, 0, 0.26], ["Cl", "18h", 0.1604, 0.8396, 0.5897]], "relaxed_in": "r²SCAN+rVV10", "starting_structure": "a calculated one from the Alexandria database"}, "values": {"r²SCAN_gap_without_the_coupling_eV": 5.82, "r²SCAN_gap_with_the_coupling_eV": 5.79, "valence_top_at": "Γ", "conduction_bottom_at": "Γ", "valence_spin_splitting_meV": 0, "valence_spin_splitting_coefficient_α_eV_Å": 0, "conduction_spin_splitting_meV": 0, "conduction_spin_splitting_coefficient_α_eV_Å": 0}, "ground_state": {"method": "r²SCAN+rVV10", "program": "dft", "energy_above_hull_meV_per_atom": 24, "magnetic_order": "none"}, "notes_on_the_results": {"notes": ["Without the coupling, the valence edge at Γ has three levels within 16 meV. With it, the second pair of levels there lies 11 meV lower than the first, and the third 128 meV lower. The closest fit to one threefold level has a split-off energy of 122 meV. That doesn't count as a value, since without the coupling another level lies only 288 meV beyond them, and may be among those pairs.", "Without the coupling, the conduction edge isn't a threefold level that lies clear of the other bands, so it gets no split-off energy."]}, "run_times": {"this_property": ["r²SCAN single point, 2 runs (16 atoms): 6 s (3×3×3 k-mesh) and 11 s (100 k-points) on 4 vCPUs (Intel Xeon).", "r²SCAN single point with band energies (16 atoms, 3×3×3 k-mesh, bands at 35 k-points): 6 s on 16 vCPUs (Intel Xeon).", "r²SCAN single point with band energies (16 atoms, 3×3×3 k-mesh, bands at 3 k-points): 10 s on 4 vCPUs (Intel Xeon).", "r²SCAN+SOC single point with band energies (16 atoms, 3×3×3 k-mesh, with a search for the band edges over many further k-points): 13 s on 16 vCPUs (Intel Xeon).", "Together these used 6.9 vCPU-minutes."]}}